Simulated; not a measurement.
{"formula": "YMg9Pd2", "space_group": "I4_1/amd", "property": "plasma frequency and Fermi velocity", "method": {"name": "r²SCAN", "program": "The DFT code and BoltzTraP2 26.3.1", "known_error": "In our tests on 28 metals, its plasma frequencies missed the measured ones by 13% in the median and were mostly too high, most of all in the magnets Fe and FeSn, at 1.7 and 2.6 times the measured."}, "notes": ["BoltzTraP2 interpolated the bands from 6736 irreducible k-points. The sums over the Fermi surface are at 300 K, without spin–orbit coupling. The plasma frequency is Drude's, unscreened. All electrons are taken to have one mean free path λ, which isn't calculated. Correlations that make electrons heavier are left out."], "structure": {"origin_choice": 2, "cell": {"a": 11.642, "c": 7.468}, "sites": [["Y", "4a", 0, 0.75, 0.125], ["Mg", "4b", 0, 0.25, 0.375], ["Mg", "32i", 0.1219, 0.0534, 0.1865], ["Pd", "8d", 0, 0, 0.5]], "relaxed_in": "r²SCAN", "starting_structure": "a calculated one from the Alexandria database"}, "values": {"plasma_frequency_eV": 3.57, "rms_fermi_velocity_1e5_m_per_s": 3.98, "resistivity_times_mean_free_path_1e-16_ohm_m2": 17.0, "lowest_plasma_frequency_eV": 3.45, "highest_plasma_frequency_eV": 3.63, "resistivity_times_mean_free_path_along_best_axis_1e-16_ohm_m2": 16.7, "resistivity_times_mean_free_path_along_worst_axis_1e-16_ohm_m2": 17.5}, "ground_state": {"method": "r²SCAN", "program": "dft", "energy_above_hull_meV_per_atom": 67, "magnetic_order": "none"}, "notes_on_the_results": {"notes": ["The plasma frequency is 3.63 eV in the ab plane and 3.45 along c, with a root mean square of 3.57. On their own k-mesh, these sums have 0.65 states per eV and atom at the Fermi level.", "The resistivity times λ is 16.7 × 10⁻¹⁶ Ω m² in the ab plane and 17.5 along c, with a harmonic mean of 17.0."]}, "run_times": {"this_property": ["r²SCAN single point with band energies, 22 runs (24 atoms, 96 k-points): from 14 s (bands at 26 k-points) to 4.4 min (bands at 842 k-points) on 16 vCPUs, summing to 39 min.", "BoltzTraP2, band interpolation and Boltzmann transport, 6 runs (24 atoms): from 3 s (10 bands, 26 irreducible k-points) to 38 s (11 bands, 2,376 irreducible k-points) on 4 vCPUs (AMD EPYC), summing to 59 s.", "BoltzTraP2, band interpolation and Boltzmann transport (24 atoms, 11 bands, 6,736 irreducible k-points): 3.5 min on 32 vCPUs (AMD EPYC).", "Together these used 12 vCPU-hours."]}}